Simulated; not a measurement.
{"material": "amorphous SiO₂/largely crystalline HfO₂ with an oxide layer of 75% Al and 25% P", "family": "dipole layers between amorphous silica and largely crystalline hafnia", "design": {"dopant": "Al", "codopant": "P", "share": 25}, "added_cations_1e14_per_cm2": {"Al": 5.44, "P": 1.81}, "method": "Learned potentials made this structure. NEP89 quenched the two films, and PET-MAD relaxed them, and then, with every mass set to 25 u, melted the middle of the stack at 5000 K, held it at 3200 K for 4.5 ps, cooled it to 1400 K in 9 ps and then to 100 K, and relaxed it. r²SCAN at 500 eV (PAW, Γ point, dipole correction) then relaxed it for up to 12 steps, towards 0.12 eV/Å. Atoms tagged 0 stayed where the potentials put them, and those tagged 2 moved as one body. The undoped stacks' and crystalline oxides' values were calculated beforehand in the DFT code, with the same PAW files. A threshold shift is the vacuum step of a blank, which is the same stack with a layer of HfO₂, less this stack's. In trials with P alone, no chain of bonds joined the silica to the hafnia in 3 of 16 cells. The shift of such a cell is that of two separate faces with the oxide between them, and not of a bonded gate stack.", "check_against_measurements": "This method missed its check: for six elements, differences between mean shifts were 0.32 V off, where 0.25 was allowed and predicting no change gives 0.44. That supports a large change's direction, and not its size. The other quantities are unchecked. Measured with Al alone, in other stacks: +40 mV for each 10¹⁴/cm² (Suarez-Segovia et al., IEEE Electron Device Letters), and +0.12 V for 0.56 nm of its oxide (Zheng et al., IEEE Transactions on Electron Devices, 2022). No measured shift was compared for P.", "limits": "There is no silicon channel, gate metal or fixed charge, and the layer was put at the interface by hand. The potentials have no explicit long-range electrostatics. PET-MAD's energies favour large dipoles more than r²SCAN's do, so it probably exaggerates differences between layers. The slab's free faces can set its gap. The melt's height is fixed by an assumed volume for each oxide, which the added thickness mostly repeats.", "note": "This is one small glass. Its step scatters from glass to glass by 0.6 to 1.2 V, depending on the layer, so only the mean of many is a prediction. A state's shares are as the DFT code divides it among the atoms, and another division would give other shares.", "zero_of_the_shifts": "The blank only adds HfO₂ to HfO₂, which should shift nothing, yet its vacuum step lies 0.26 ± 0.05 V from that of the stack with no layer, for an unknown cause. So the zero of these shifts is unsure by about that much, and those from the blank were mostly more negative than the measured ones.", "threshold_shift_of_all_cells_V": {"mean": 0.041, "standard_error": 0.094, "cells": 127, "mean_from_the_stack_with_no_layer": 0.302}, "r2SCAN": {"vacuum_step_hafnia_less_silica_eV": -1.32, "slab_gap_eV": 4.246, "highest_filled_state_shares": {"O": 0.94, "Si": 0.0, "Hf": 0.05, "P": 0.0, "Al": 0.01}, "lowest_empty_state_shares": {"O": 0.39, "Si": 0.0, "Hf": 0.6, "P": 0.0, "Al": 0.0}, "threshold_shift_V": -0.604, "largest_force_left_eV_per_angstrom": 0.044, "dopants": {"Al": {"effective_coordination_number": 4.12, "oxygen_bond_angstrom": 1.777, "share_of_its_oxygens_on_Si": 0.3, "share_of_its_oxygens_on_Hf": 0.65}, "P": {"effective_coordination_number": 3.99, "oxygen_bond_angstrom": 1.541, "share_of_its_oxygens_on_Si": 0.12, "share_of_its_oxygens_on_Hf": 0.5}}, "Si_O_Si_bridges": 43, "oxygens_on_one_Si": 10, "O_O_bonds": 0}, "structure_from_the_learned_potentials": {"cell_angstrom": [10.5, 10.5, 29.0], "elements": "O O O O O Si O Si O O O O Si O Si O Si O Si O O O O Si O Si Si Si O Si O O O Si O Si Si O Si Si O O Si O O Si O Si O O O O O O O Si Si O O O O Si O O O O O O Si O O Si O O O O Hf O Hf Hf Hf Hf O O O O O O O Hf O O O O O O Hf O Hf Hf O O O O O O Hf O O O O Hf O Hf O O O Hf O Hf O O O O Hf O O O O O Hf Hf Hf O O Hf Hf O O Hf O Hf Hf Hf O P Al O Al O O Al O Al P O O O Al O O O O Al O O", "tags": "1110100010101001100111111110100100011111110100100011001110100000010000101121112222212122212111212212111121221121212122222211221222121111121121121111111111111111111111", "positions_angstrom": [[3.814, 2.121, 10.034], [2.604, 7.763, 9.986], [6.189, 5.757, 11.582], [7.817, 4.798, 8.056], [0.108, 4.664, 12.336], [1.522, 1.25, 6.305], [5.402, 3.393, 7.799], [4.64, 0.647, 6.436], [5.614, 10.104, 13.042], [2.52, 8.545, 5.485], [4.266, 4.833, 9.801], [1.077, 5.396, 6.786], [4.195, 0.66, 9.419], [9.558, 6.74, 8.017], [8.636, 4.002, 6.899], [9.622, 1.037, 9.702], [2.683, 7.545, 11.601], [3.071, 0.876, 6.191], [10.462, 2.067, 8.658], [6.697, 8.377, 11.47], [1.21, 7.282, 12.155], [7.65, 6.825, 9.757], [4.58, 0.09, 15.644], [0.656, 0.62, 16.803], [8.914, 2.868, 11.377], [10.09, 1.555, 14.165], [4.308, 10.21, 12.098], [1.106, 8.886, 6.202], [8.602, 6.815, 12.345], [4.436, 5.568, 5.804], [0.708, 10.421, 5.742], [0.528, 3.101, 9.853], [4.964, 9.688, 5.802], [10.241, 6.297, 6.597], [1.336, 2.779, 5.699], [7.028, 9.667, 12.371], [4.708, 5.152, 11.337], [7.734, 0.325, 11.466], [3.605, 2.554, 11.618], [9.058, 1.238, 11.271], [3.638, 6.248, 11.898], [9.521, 5.171, 10.136], [2.011, 4.146, 6.332], [9.867, 0.888, 12.683], [1.316, 8.785, 7.829], [4.153, 4.334, 8.283], [3.627, 1.143, 12.455], [5.995, 3.208, 6.274], [0.04, 7.7, 5.819], [4.352, 5.691, 7.424], [10.272, 0.495, 15.413], [0.348, 7.131, 17.936], [7.597, 3.036, 6.169], [9.241, 5.176, 5.93], [2.839, 10.299, 9.237], [10.09, 3.901, 10.916], [7.298, 6.899, 11.326], [9.753, 3.099, 7.64], [7.806, 9.158, 13.693], [5.626, 4.54, 5.41], [3.855, 8.33, 7.724], [4.02, 8.399, 6.094], [4.667, 7.1, 5.358], [5.421, 1.825, 5.67], [1.115, 1.322, 7.85], [4.962, 10.355, 10.599], [2.792, 3.655, 7.685], [5.012, 0.698, 8.02], [2.661, 8.774, 8.746], [3.067, 4.83, 5.29], [4.742, 3.666, 12.024], [8.626, 5.834, 8.985], [7.01, 10.142, 17.573], [2.06, 0.683, 20.083], [2.228, 1.998, 23.709], [7.058, 6.696, 17.434], [4.013, 1.351, 19.411], [5.015, 4.745, 17.605], [7.477, 8.396, 23.282], [2.226, 5.809, 22.187], [0.477, 8.397, 23.285], [0.478, 3.145, 23.284], [7.478, 6.922, 21.894], [0.203, 9.743, 17.601], [0.476, 9.647, 21.7], [2.262, 0.54, 16.492], [0.478, 1.674, 21.894], [5.728, 7.25, 23.708], [0.478, 4.397, 21.702], [7.339, 6.625, 19.304], [9.225, 9.69, 23.655], [3.875, 9.896, 18.533], [2.462, 5.756, 19.921], [10.014, 6.975, 14.438], [9.226, 1.998, 23.708], [1.919, 8.248, 19.746], [3.978, 8.395, 23.285], [7.476, 1.673, 21.894], [3.993, 8.319, 19.751], [5.726, 5.809, 22.186], [5.241, 8.199, 15.913], [4.617, 1.863, 17.56], [5.53, 5.889, 20.116], [1.716, 4.933, 14.648], [2.227, 7.249, 23.71], [5.299, 2.994, 19.657], [5.726, 0.56, 22.184], [9.227, 7.248, 23.71], [2.227, 5.159, 17.142], [8.709, 8.237, 19.421], [3.975, 4.395, 21.703], [0.067, 9.011, 19.568], [7.476, 9.646, 21.698], [10.477, 8.027, 16.226], [3.975, 9.645, 21.701], [6.571, 3.47, 15.609], [2.224, 9.69, 23.658], [2.226, 0.56, 22.185], [0.477, 6.923, 21.895], [9.227, 0.561, 22.183], [5.727, 2.0, 23.709], [5.726, 4.441, 23.66], [3.338, 8.922, 12.236], [9.038, 5.707, 20.151], [7.477, 3.145, 23.285], [3.977, 1.673, 21.895], [2.656, 3.049, 19.395], [3.977, 6.922, 21.898], [7.475, 4.396, 21.701], [2.224, 4.44, 23.661], [6.245, 3.188, 17.79], [9.227, 5.81, 22.185], [7.395, 9.886, 19.48], [2.256, 3.314, 11.952], [5.76, 0.498, 20.115], [3.515, 9.108, 16.603], [4.067, 4.598, 19.433], [9.226, 4.439, 23.658], [6.06, 8.321, 19.66], [6.714, 9.678, 15.729], [5.727, 9.691, 23.658], [0.788, 2.271, 19.664], [5.762, 6.224, 16.041], [3.977, 3.145, 23.286], [7.402, 4.438, 18.773], [7.627, 2.34, 15.557], [10.337, 6.457, 12.758], [0.439, 1.865, 17.774], [1.392, 3.821, 13.336], [7.063, 1.038, 14.988], [3.57, 7.39, 17.976], [3.682, 1.562, 16.109], [1.859, 8.417, 15.781], [8.289, 7.508, 14.272], [2.777, 4.724, 15.762], [3.165, 3.214, 15.721], [3.961, 5.576, 15.318], [0.9, 2.416, 14.159], [1.969, 6.593, 18.415], [9.34, 0.148, 20.014], [8.492, 8.476, 15.886], [7.981, 2.188, 17.042], [8.862, 2.617, 14.634], [8.388, 4.07, 20.108], [9.462, 2.801, 20.026], [6.977, 6.422, 14.576]]}, "structure_after_r2SCAN": {"cell_angstrom": [10.5, 10.5, 29.0], "elements": "O O O O O Si O Si O O O O Si O Si O Si O Si O O O O Si O Si Si Si O Si O O O Si O Si Si O Si Si O O Si O O Si O Si O O O O O O O Si Si O O O O Si O O O O O O Si O O Si O O O O Hf O Hf Hf Hf Hf O O O O O O O Hf O O O O O O Hf O Hf Hf O O O O O O Hf O O O O Hf O Hf O O O Hf O Hf O O O O Hf O O O O O Hf Hf Hf O O Hf Hf O O Hf O Hf Hf Hf O P Al O Al O O Al O Al P O O O Al O O O O Al O O", "tags": "1110100010101001100111111110100100011111110100100011001110100000010000101121112222212122212111212212111121221121212122222211221222121111121121121111111111111111111111", "positions_angstrom": [[3.846, 2.109, 10.017], [2.642, 7.75, 9.969], [6.295, 5.627, 11.462], [7.817, 4.798, 8.056], [0.064, 4.547, 12.3], [1.522, 1.25, 6.305], [5.402, 3.393, 7.799], [4.64, 0.647, 6.436], [5.632, 10.049, 12.975], [2.52, 8.545, 5.485], [4.253, 4.81, 9.802], [1.077, 5.396, 6.786], [4.189, 0.646, 9.408], [9.558, 6.74, 8.017], [8.636, 4.002, 6.899], [9.587, 0.996, 9.592], [2.747, 7.503, 11.576], [3.071, 0.876, 6.191], [10.462, 2.067, 8.658], [6.595, 8.281, 11.419], [1.28, 7.13, 12.082], [7.66, 6.87, 9.689], [4.65, -0.03, 15.385], [0.745, 0.484, 16.558], [8.834, 2.78, 11.291], [10.187, 1.4, 13.942], [4.295, 10.19, 12.08], [1.106, 8.886, 6.202], [8.661, 6.817, 12.197], [4.436, 5.568, 5.804], [0.708, 10.421, 5.742], [0.512, 3.057, 9.874], [4.964, 9.688, 5.802], [10.241, 6.297, 6.597], [1.336, 2.779, 5.699], [7.006, 9.596, 12.242], [4.774, 5.11, 11.314], [7.691, 0.246, 11.319], [3.656, 2.554, 11.592], [9.016, 1.153, 11.141], [3.787, 6.278, 11.88], [9.483, 5.126, 10.134], [2.011, 4.146, 6.332], [9.904, 0.744, 12.468], [1.316, 8.785, 7.829], [4.153, 4.334, 8.283], [3.646, 1.143, 12.439], [5.995, 3.208, 6.274], [0.04, 7.7, 5.819], [4.352, 5.691, 7.424], [10.35, 0.337, 15.178], [0.458, 6.976, 17.685], [7.597, 3.036, 6.169], [9.241, 5.176, 5.93], [2.824, 10.303, 9.228], [10.015, 3.828, 10.894], [7.306, 6.857, 11.255], [9.753, 3.099, 7.64], [7.858, 9.085, 13.511], [5.626, 4.54, 5.41], [3.855, 8.33, 7.724], [4.02, 8.399, 6.094], [4.667, 7.1, 5.358], [5.421, 1.825, 5.67], [1.115, 1.322, 7.85], [4.942, 10.318, 10.578], [2.792, 3.655, 7.685], [5.012, 0.698, 8.02], [2.661, 8.774, 8.746], [3.067, 4.83, 5.29], [4.822, 3.627, 12.006], [8.626, 5.834, 8.985], [7.091, 10.071, 17.304], [2.165, 0.495, 19.774], [2.355, 1.793, 23.398], [7.154, 6.533, 17.134], [4.129, 1.189, 19.117], [5.143, 4.581, 17.278], [7.605, 8.19, 22.97], [2.353, 5.604, 21.875], [0.604, 8.191, 22.973], [0.605, 2.94, 22.973], [7.605, 6.717, 21.582], [0.317, 9.61, 17.359], [0.604, 9.442, 21.388], [2.343, 0.403, 16.233], [0.605, 1.469, 21.583], [5.856, 7.045, 23.397], [0.605, 4.192, 21.39], [7.466, 6.444, 18.998], [9.352, 9.484, 23.344], [3.988, 9.739, 18.248], [2.578, 5.586, 19.667], [10.048, 6.833, 14.286], [9.353, 1.793, 23.396], [2.051, 8.052, 19.437], [4.105, 8.19, 22.974], [7.603, 1.468, 21.582], [4.15, 8.161, 19.46], [5.854, 5.604, 21.875], [5.323, 8.093, 15.667], [4.698, 1.728, 17.265], [5.642, 5.705, 19.801], [1.686, 4.806, 14.588], [2.354, 7.044, 23.399], [5.412, 2.841, 19.342], [5.853, 0.355, 21.872], [9.354, 7.043, 23.398], [2.405, 4.975, 17.015], [8.827, 8.065, 19.09], [4.102, 4.19, 21.392], [0.19, 8.826, 19.291], [7.604, 9.441, 21.387], [10.554, 7.902, 16.009], [4.102, 9.44, 21.389], [6.704, 3.375, 15.299], [2.352, 9.485, 23.347], [2.354, 0.355, 21.873], [0.605, 6.718, 21.584], [9.354, 0.355, 21.872], [5.854, 1.794, 23.397], [5.854, 4.236, 23.349], [3.307, 8.917, 12.228], [9.166, 5.514, 19.845], [7.604, 2.94, 22.973], [4.104, 1.468, 21.584], [2.768, 2.871, 19.136], [4.104, 6.717, 21.586], [7.602, 4.191, 21.39], [2.351, 4.235, 23.35], [6.356, 3.03, 17.489], [9.354, 5.604, 21.874], [7.522, 9.718, 19.178], [2.342, 3.391, 11.866], [5.877, 0.316, 19.809], [3.593, 8.974, 16.334], [4.154, 4.436, 19.095], [9.354, 4.233, 23.346], [6.194, 8.143, 19.345], [6.767, 9.6, 15.467], [5.855, 9.486, 23.346], [0.893, 2.104, 19.408], [5.816, 6.116, 15.777], [4.104, 2.94, 22.974], [7.519, 4.276, 18.462], [7.745, 2.242, 15.266], [10.362, 6.354, 12.623], [0.53, 1.742, 17.508], [1.403, 3.735, 13.245], [7.174, 0.948, 14.701], [3.7, 7.228, 17.693], [3.746, 1.434, 15.831], [1.927, 8.276, 15.535], [8.349, 7.433, 14.107], [2.858, 4.593, 15.585], [3.253, 3.094, 15.456], [3.986, 5.475, 15.066], [1.023, 2.219, 13.909], [2.081, 6.488, 18.202], [9.471, -0.032, 19.722], [8.564, 8.389, 15.684], [8.107, 2.08, 16.744], [8.999, 2.507, 14.367], [8.501, 3.885, 19.79], [9.555, 2.605, 19.78], [7.015, 6.352, 14.306]]}, "run_times": ["melt and quench of 2 cells with the learned potential PET-MAD, 64 runs (166 atoms): 2,057 to 5,194 s each on 4 vCPUs (AMD EPYC, Intel Xeon).", "r²SCAN relaxation, 127 runs (166 atoms): 99 to 726 s each on 16 vCPUs (AMD EPYC, Intel Xeon).", "HSE06 single point, 4 runs (166 atoms): 439 to 823 s each on 16 vCPUs (AMD EPYC, Intel Xeon)."]}